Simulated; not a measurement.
{"material": "amorphous P₀.₆Si₀.₄O₂.₃ on GaN", "family": "amorphous insulators on GaN and silicon carbide", "design": {"channel": "GaN", "host": "P", "guest": "Si", "share": 0.4, "nitrogen": 0}, "what": "one cell of amorphous P₀.₆Si₀.₄O₂.₃", "formula": "O76P20Si13", "method": "Quenched from the melt with the learned potential PET-MAD, which also gave the vibrations, and relaxed with its cell in r²SCAN (our DFT code). The gap with vibrations is from one snapshot, so its difference from the gap at rest is noisy. A gap is at Γ. It passes over one filled level for every 20 anions, and up to as many empty ones that are spread over fewer than ten atoms. The optical permittivity is from r²SCAN in VASP.", "check_against_measurements": {"summary": "Barriers for holes were compared with 18 photoemission values from three groups, mostly of simple oxides on GaN. A change of insulator within one group's values was 0.63 eV off, against 1.03 eV for predicting no change, but among the metal oxides alone it was hardly better than predicting no change. Barriers for electrons failed the same check (1.6 eV off, no better than no change), and oxynitrides, the interface's own dipole and the other properties are unchecked.", "properties": {"barrier for holes": {"bar": "missed, with an error in a change of 0.63 eV, where 0.5 was allowed and predicting no change gives 1.03", "least_change_taken_as_resolved": "0.65 eV"}}, "failed": {"barrier for electrons": "an error in a change of 1.63 eV, against a bar of 0.50 and 1.60 for predicting no change"}}, "known_limit": "Against 12 measured cases on GaN and SiC, ten of this method's conduction edges were within about 0.8 eV, as often high as low. MgO's was about 3 eV too low, and that of an oxide of Al and Ti 1.5 eV too high. So a change in the barrier for electrons between insulators was no better than predicting none.", "caveats": ["By our own rule, a cell is partly crystallised if its cations' strongest Bragg peak is over half a perfect crystal's. Glassy ones have 0.15 to 0.4 of it, and some lie between.", "The hybrid's gaps of these glasses can miss those of real films by about 2 eV either way. Silica's is 9.9 eV against a measured 8.9 (Afanas'ev and Stesmans, 2000), and MgO's barriers on GaN are 2.3 eV for holes and 0.1 for electrons, against a measured 1.2 and 2.8 (Supardan and colleagues, 2019)."], "quench_ps": 13.8, "partly_crystallised": false, "density_g_cm3": 1.981, "optical_permittivity_zz": 1.981, "gap_ev": {"r2scan": 5.492, "hse06": 6.594, "dielectric_dependent_pbe0": 10.085, "dielectric_dependent_pbe0_with_vibrations": 9.312}, "cations": {"P": {"anions_around": 4.0, "median_bond_angstrom": 1.557}, "Si": {"anions_around": 4.308, "median_bond_angstrom": 1.631}}, "largest_force_left_ev_angstrom": 0.053, "structure_from_learned_potential": {"lattice_angstrom": [[12.294, 0.0, 0.0], [0.0, 12.294, 0.0], [0.0, 0.0, 12.294]], "sites_fractional": [["Si", 0.7957, 0.7336, 0.5235], ["P", 0.8612, 0.6331, 0.3006], ["Si", 0.3357, 0.7159, 0.5583], ["O", 0.0471, 0.2358, 0.1113], ["P", 0.8742, 0.8375, 0.1745], ["O", 0.3073, 0.2934, 0.3615], ["P", 0.2027, 0.8039, 0.3668], ["O", 0.5381, 0.0933, 0.8193], ["O", 0.025, 0.834, 0.6583], ["O", 0.1124, 0.6273, 0.9884], ["O", 0.9032, 0.1286, 0.2022], ["Si", 0.644, 0.3465, 0.833], ["O", 0.1329, 0.7294, 0.305], ["O", 0.3291, 0.8161, 0.6437], ["O", 0.8534, 0.5131, 0.5628], ["O", 0.1407, 0.2478, 0.9237], ["O", 0.8997, 0.1658, 0.7776], ["O", 0.6066, 0.4672, 0.8695], ["P", 0.0147, 0.8392, 0.5332], ["Si", 0.0545, 0.461, 0.74], ["P", 0.5143, 0.0363, 0.7051], ["P", 0.9402, 0.0965, 0.6814], ["O", 0.0366, 0.0291, 0.7079], ["O", 0.9446, 0.3003, 0.9528], ["O", 0.9514, 0.9241, 0.2382], ["O", 0.4387, 0.5775, 0.8659], ["O", 0.9714, 0.2114, 0.384], ["P", 0.8278, 0.9775, 0.522], ["Si", 0.0274, 0.9011, 0.0033], ["O", 0.1287, 0.4783, 0.8425], ["O", 0.397, 0.9882, 0.729], ["O", 0.0993, 0.5869, 0.4908], ["O", 0.4176, 0.2539, 0.7789], ["O", 0.5631, 0.5879, 0.7128], ["O", 0.2606, 0.4518, 0.4909], ["O", 0.7699, 0.3187, 0.8477], ["O", 0.5948, 0.9583, 0.6695], ["O", 0.9578, 0.1708, 0.5809], ["Si", 0.4934, 0.2634, 0.6686], ["O", 0.2916, 0.7366, 0.4379], ["P", 0.0648, 0.2921, 0.0033], ["Si", 0.8727, 0.4426, 0.2957], ["O", 0.7917, 0.6822, 0.3903], ["O", 0.7723, 0.8657, 0.5351], ["O", 0.7825, 0.3172, 0.5931], ["O", 0.2819, 0.2848, 0.1466], ["Si", 0.0036, 0.2304, 0.245], ["Si", 0.1555, 0.5055, 0.9666], ["O", 0.7869, 0.521, 0.7606], ["O", 0.8362, 0.6893, 0.6476], ["O", 0.4384, 0.6163, 0.0722], ["O", 0.912, 0.7213, 0.2259], ["P", 0.3727, 0.6047, 0.9754], ["O", 0.9378, 0.7516, 0.493], ["O", 0.209, 0.9388, 0.7484], ["O", 0.6691, 0.6901, 0.543], ["O", 0.5836, 0.498, 0.5254], ["O", 0.9218, 0.3447, 0.2316], ["O", 0.0817, 0.0946, 0.255], ["O", 0.4011, 0.1571, 0.9666], ["O", 0.951, 0.5505, 0.3357], ["O", 0.7941, 0.5424, 0.2376], ["P", 0.3182, 0.4171, 0.3876], ["O", 0.8082, 0.4032, 0.4046], ["O", 0.1401, 0.2417, 0.5118], ["P", 0.8457, 0.3894, 0.525], ["Si", 0.8953, 0.29, 0.831], ["P", 0.1817, 0.5356, 0.5568], ["O", 0.1258, 0.8398, 0.4834], ["O", 0.7593, 0.8566, 0.1881], ["O", 0.4524, 0.3447, 0.5708], ["O", 0.2777, 0.0009, 0.5593], ["O", 0.9719, 0.3606, 0.5169], ["O", 0.1443, 0.4518, 0.6431], ["P", 0.2356, 0.3205, 0.248], ["Si", 0.085, 0.8899, 0.7683], ["P", 0.024, 0.2415, 0.4926], ["O", 0.7839, 0.0534, 0.4442], ["O", 0.0222, 0.0141, 0.0728], ["O", 0.5952, 0.3177, 0.4205], ["O", 0.956, 0.9496, 0.5002], ["O", 0.6243, 0.6742, 0.8928], ["O", 0.2502, 0.9049, 0.3268], ["O", 0.4371, 0.4528, 0.3992], ["O", 0.5718, 0.266, 0.913], ["O", 0.982, 0.569, 0.7122], ["O", 0.302, 0.7067, 0.9385], ["P", 0.4726, 0.1918, 0.8807], ["P", 0.8584, 0.5716, 0.6813], ["P", 0.568, 0.5854, 0.8407], ["Si", 0.1715, 0.7357, 0.9393], ["O", 0.8396, 0.0244, 0.6458], ["O", 0.5005, 0.138, 0.6261], ["O", 0.1184, 0.307, 0.2833], ["O", 0.4581, 0.6726, 0.5494], ["O", 0.0105, 0.9251, 0.8759], ["O", 0.2616, 0.454, 0.2808], ["P", 0.5292, 0.3951, 0.4789], ["P", 0.2982, 0.9411, 0.6586], ["O", 0.1279, 0.7689, 0.8204], ["O", 0.0925, 0.4157, 0.0397], ["P", 0.9907, 0.0402, 0.1933], ["O", 0.2657, 0.6128, 0.613], ["Si", 0.5709, 0.6188, 0.5852], ["O", 0.6044, 0.3178, 0.7108], ["O", 0.9711, 0.3607, 0.749], ["O", 0.139, 0.8353, 0.0204], ["O", 0.2876, 0.5075, 0.9797], ["O", 0.925, 0.8314, 0.0587]]}, "structure_after_r2scan": {"lattice_angstrom": [[12.391, -0.035, 0.302], [-0.035, 12.08, 0.011], [0.302, 0.011, 12.33]], "sites_fractional": [["Si", 0.7946, 0.7341, 0.5325], ["P", 0.8614, 0.6371, 0.3062], ["Si", 0.3361, 0.7152, 0.5454], ["O", 0.0485, 0.2392, 0.1107], ["P", 0.8693, 0.8382, 0.1737], ["O", 0.309, 0.2821, 0.3528], ["P", 0.2064, 0.8044, 0.3625], ["O", 0.5344, 0.0843, 0.8199], ["O", 0.0231, 0.8312, 0.6649], ["O", 0.1068, 0.6381, 0.9951], ["O", 0.901, 0.1368, 0.2115], ["Si", 0.6389, 0.3436, 0.8363], ["O", 0.1386, 0.7293, 0.302], ["O", 0.3291, 0.8183, 0.6289], ["O", 0.8435, 0.5137, 0.5734], ["O", 0.13, 0.258, 0.9155], ["O", 0.9011, 0.1659, 0.7829], ["O", 0.5982, 0.4668, 0.8706], ["P", 0.0174, 0.8314, 0.5402], ["Si", 0.052, 0.4675, 0.7407], ["P", 0.5187, 0.0275, 0.7052], ["P", 0.9444, 0.0985, 0.6849], ["O", 0.0402, 0.0309, 0.7074], ["O", 0.9337, 0.2965, 0.961], ["O", 0.9418, 0.9269, 0.2374], ["O", 0.429, 0.5745, 0.8603], ["O", 0.9773, 0.2164, 0.3886], ["P", 0.8381, 0.979, 0.5269], ["Si", 0.0243, 0.909, 0.0018], ["O", 0.1217, 0.4967, 0.84], ["O", 0.3982, 0.9843, 0.7225], ["O", 0.1132, 0.5604, 0.4705], ["O", 0.4189, 0.2468, 0.7755], ["O", 0.5538, 0.5679, 0.7032], ["O", 0.2811, 0.4411, 0.4981], ["O", 0.763, 0.3146, 0.8542], ["O", 0.5979, 0.9445, 0.6744], ["O", 0.9672, 0.1742, 0.5856], ["Si", 0.5023, 0.2581, 0.668], ["O", 0.2992, 0.7362, 0.4249], ["P", 0.0551, 0.297, 0.0019], ["Si", 0.8745, 0.4451, 0.3054], ["O", 0.7945, 0.6919, 0.3963], ["O", 0.7762, 0.8687, 0.5405], ["O", 0.7873, 0.3089, 0.6026], ["O", 0.2869, 0.2957, 0.1386], ["Si", 0.0073, 0.2344, 0.2475], ["Si", 0.1449, 0.5142, 0.9653], ["O", 0.792, 0.5209, 0.7786], ["O", 0.8247, 0.6919, 0.6592], ["O", 0.4276, 0.6167, 0.0654], ["O", 0.9109, 0.723, 0.2247], ["P", 0.3632, 0.6061, 0.9713], ["O", 0.9392, 0.7426, 0.505], ["O", 0.2093, 0.9413, 0.7389], ["O", 0.6678, 0.6896, 0.5493], ["O", 0.5875, 0.4959, 0.5098], ["O", 0.9284, 0.3503, 0.2378], ["O", 0.0778, 0.0942, 0.2513], ["O", 0.3873, 0.1494, 0.9619], ["O", 0.9502, 0.5562, 0.3417], ["O", 0.795, 0.5427, 0.2495], ["P", 0.3278, 0.4045, 0.3873], ["O", 0.8109, 0.4019, 0.4158], ["O", 0.1436, 0.255, 0.5067], ["P", 0.846, 0.3883, 0.5343], ["Si", 0.8899, 0.291, 0.8389], ["P", 0.1878, 0.5246, 0.5494], ["O", 0.1298, 0.8255, 0.4911], ["O", 0.7542, 0.8524, 0.1876], ["O", 0.4642, 0.3369, 0.5687], ["O", 0.2886, 0.0127, 0.5543], ["O", 0.9726, 0.3673, 0.5226], ["O", 0.1444, 0.4492, 0.6437], ["P", 0.2407, 0.3229, 0.2444], ["Si", 0.0854, 0.8941, 0.7668], ["P", 0.0284, 0.2492, 0.4937], ["O", 0.8014, 0.059, 0.4506], ["O", 0.0117, 0.0225, 0.0717], ["O", 0.6106, 0.3073, 0.4172], ["O", 0.9638, 0.9444, 0.5036], ["O", 0.6109, 0.6796, 0.8688], ["O", 0.2456, 0.9138, 0.331], ["O", 0.4487, 0.4319, 0.3898], ["O", 0.5616, 0.2604, 0.9135], ["O", 0.98, 0.5739, 0.7045], ["O", 0.2981, 0.7123, 0.9364], ["P", 0.4656, 0.1843, 0.8788], ["P", 0.8548, 0.5739, 0.6904], ["P", 0.5571, 0.582, 0.8304], ["Si", 0.1697, 0.7447, 0.9405], ["O", 0.8461, 0.0246, 0.6508], ["O", 0.5168, 0.1311, 0.6256], ["O", 0.123, 0.3102, 0.2797], ["O", 0.4566, 0.666, 0.5423], ["O", 0.0092, 0.9315, 0.8757], ["O", 0.272, 0.4535, 0.2884], ["P", 0.5394, 0.3854, 0.4716], ["P", 0.3018, 0.945, 0.6495], ["O", 0.1285, 0.7739, 0.8222], ["O", 0.0756, 0.4236, 0.0359], ["P", 0.9839, 0.0448, 0.1946], ["O", 0.2587, 0.6149, 0.6024], ["Si", 0.5672, 0.6127, 0.5789], ["O", 0.6072, 0.3173, 0.7132], ["O", 0.9686, 0.3661, 0.759], ["O", 0.1378, 0.8492, 0.0188], ["O", 0.2752, 0.5101, 0.978], ["O", 0.9237, 0.8331, 0.0576]]}, "run_times": ["r²SCAN and HSE06 on the channel's crystal in our DFT code (4 atoms): 11 s on 16 vCPUs (Intel Xeon).", "melt, quench and vibrations of the glass with PET-MAD, 6 runs (109 atoms): 1,825 to 2,871 s each on 4 vCPUs (AMD EPYC).", "r²SCAN relaxation of the glass in our DFT code, 5 runs (109 atoms): 256 to 738 s each on 16 vCPUs (Intel Xeon).", "levels of the glass in our DFT code, once with HSE06 and twice with dielectric-dependent PBE0, 5 runs (109 atoms): 315 to 502 s each on 16 vCPUs (Intel Xeon).", "r²SCAN relaxation of the glass in our DFT code, with no result: 1,311 s on 16 vCPUs (Intel Xeon).", "melt and quench of the insulator on the channel with PET-MAD, 10 runs (299 atoms): 654 to 2,004 s each on 16 vCPUs (AMD EPYC, Intel Xeon).", "r²SCAN relaxation of the stack in our DFT code, 10 runs (389 atoms): 592 to 1,245 s each on 16 vCPUs (Intel Xeon)."]}